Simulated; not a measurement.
{"formula": "Eu4N2BrCl", "space_group": "P-6m2", "property": "band gap", "method": {"name": "HSE06, without phonons or spin–orbit coupling", "program": "our DFT code", "known_error": "In our tests on three rock-salt chalcogenides of divalent europium, HSE06's gap was 1 to 1.5 eV narrower than the measured one, and we have no test on its other compounds."}, "notes": ["The least direct gap is taken within one spin.", "With divalent europium this gap depends on the code: VASP's is usually about 0.3 eV narrower than our DFT code's.", "HSE06 with spin–orbit coupling isn't set up here for magnets.", "The remaining notes are on the crystal's structure and ground state.", "r²SCAN can make the volume of a compound of divalent Eu 5% too small.", "r²SCAN can choose the wrong magnetic order in a metal."], "caution": "The crystal's structure or ground state is in some doubt; see the notes after the results.", "structure": {"cell": {"a": 3.749, "c": 14.276}, "sites": [["Eu", "2g", 0, 0, 0.3489], ["Eu", "2h", "1/3", "2/3", 0.1626], ["N", "2i", "2/3", "1/3", 0.256], ["Br", "1a", 0, 0, 0], ["Cl", "1d", "1/3", "2/3", 0.5]], "relaxed_in": "r²SCAN", "starting_structure": "a calculated one from the Open Quantum Materials Database"}, "values": {"band_gap_eV": 0.75, "gap_type": "indirect", "valence_top_at": "Γ", "conduction_bottom_at": "M", "least_direct_gap_eV": 0.78, "least_direct_gap_at": "M", "band_gap_with_spin_orbit_eV": null}, "ground_state": {"method": "r²SCAN", "program": "our DFT code", "energy_above_hull_meV_per_atom": 2, "band_gap_eV": 0.0, "magnetic_order": "ferromagnetic", "kind_of_order_is_decided_in_this_method": false}, "notes_on_the_results": {"notes": ["Both edges belong to the majority spin.", "The structure was relaxed as a metal's, since r²SCAN leaves it no gap.", "The remaining notes are on the crystal's structure and ground state.", "The magnetic order is undecided, since the lowest states are too close to rank with confidence.", "r²SCAN puts europium's filled 4f states too high, which often closes a gap, and then makes its magnetic order unreliable. In that functional the crystal's electrons nearly fill whole bands, so the real one may well be a semiconductor."]}, "run_times": {"this_property": ["Our DFT code, HSE06 single point with band energies, 3 runs (8 atoms, 98 k-points, spin-polarised): from 93 s (bands at 5 k-points) to 2.8 min (bands at 8 k-points) on 16 vCPUs (Intel Xeon), summing to 6.1 min.", "Our DFT code, PBEsol+U single point, 2 runs (8 atoms, 16 k-points, spin-polarised): 5 s each on 4 vCPUs (Intel Xeon).", "Our DFT code, PBEsol+U search for the lowest filling of the orbitals (8 atoms, 16 k-points, spin-polarised, light settings): 12 s on 4 vCPUs (Intel Xeon).", "Together these used 99 vCPU-minutes."]}}